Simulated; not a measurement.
{"formula": "Ac3US7", "space_group": "Cmcm", "property": "magnetic ground state among collinear orders", "method": {"name": "r²SCAN+rVV10", "program": "dft", "known_error": "On compounds of Ce, Yb and the actinides in our tests, it told rightly whether a magnet has a net moment or is an antiferromagnet in 29 of 41, and gave moments to 30 of 43 that have no magnetic order."}, "notes": ["The moments are spins alone, and a site's is that within a sphere whose radius is about 0.4 of its atom's shortest bond.", "A label such as S4 counts that element's sites, in the structure's order.", "The values with spin–orbit coupling rest on a further run, with no atom moved and the spins started along c. All the others leave it out. A small change in an actinide's spin doesn't show that the coupling matters little.", "A partly filled 5f shell has several states in r²SCAN, and a calculation can end in one that is up to 0.1 eV per atom above the lowest, with another gap and another ranking of the magnetic orders.", "The moments on uranium are the spins alone, without the orbital moment, which opposes the spin and is usually as large or larger. The real moments on uranium, and their order, may be quite different, or they may vanish.", "r²SCAN puts the filled 5f levels of uranium too high and the empty ones too low, so the real gap may be much wider than r²SCAN's.", "With spin–orbit coupling a gap in r²SCAN+rVV10 is usually too narrow, so it needn't be nearer the real one than the gap without."], "caution": "Some of these results are doubtful; see the notes after them.", "structure": {"cell": {"a": 9.484, "b": 13.65, "c": 9.821}, "sites": [["Ac", "4a", 0, 0, 0], ["Ac", "8g", 0.2293, 0.2726, 0.25], ["U", "4b", 0, 0.5, 0], ["S", "4c", 0, 0.1327, 0.25], ["S", "4c", 0, 0.4304, 0.25], ["S", "4c", 0, 0.8723, 0.25], ["S", "16h", 0.2049, 0.3755, 0.5287]], "relaxed_in": "r²SCAN+rVV10", "starting_structure": "a calculated one from the Alexandria database"}, "values": {"magnetic_order": "antiferromagnetic", "kind_of_order_is_decided_in_this_method": true, "net_moment_μB_per_formula_unit": 0.0, "site_moments_μB": {"U": [1.2, -1.2], "S4": [0.04, -0.04]}, "with_spin_orbit": {"sizes_of_spin_moments_μB": {"U": 1.08}}, "without_it_on_the_same_k_points": {"sizes_of_spin_moments_μB": {"U": 1.2}}, "list_of_orders": [{"order": "the ground state's order (spins opposed in all of the U–U pairs at 4.91 Å and all at 8.31 Å)", "energy_meV_per_magnetic_atom": -2.2}, {"order": "spins opposed in half of the U–U pairs at 4.91 Å and all at 8.31 Å", "energy_meV_per_magnetic_atom": -1.5}, {"order": "spins opposed in all of the U–U pairs at 4.91 Å and half at 8.31 Å", "energy_meV_per_magnetic_atom": -1.3}, {"order": "spins opposed in all of the U–U pairs at 4.91 Å and none at 8.31 Å", "energy_meV_per_magnetic_atom": -1.1}, {"order": "parallel spins", "energy_meV_per_magnetic_atom": 0}]}, "ground_state": {"method": "r²SCAN+rVV10", "program": "dft", "energy_above_hull_meV_per_atom": 70}, "notes_on_the_results": {"notes": ["By their coarse meshes of k-points, the list's energies can be several meV off.", "Spins are opposed in all of the U–U pairs at 4.91 Å. The spins form alternating (011) layers, 4.0 Å apart.", "This is the lowest state found from ten collinear starts. The list's distances and energies, per U, are from rougher runs with fewer k-points, on the structure relaxed from parallel spins. With the full k-points, and relaxed only where that promised a gain, this state lies 2.1 meV per U below parallel spins. Relaxing this order promised next to no gain, so its structure is the one to which the parallel start relaxed. The list leaves out further states, from −1.0 up.", "The ground state's band edges weren't searched for again with spin–orbit coupling, so its gap with that may be too wide."]}}